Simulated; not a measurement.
{"formula": "C3H6BiI2NS2", "space_group": "C2/c", "property": "Bader charges", "method": {"name": "r²SCAN+rVV10, with Bader's analysis of the density", "program": "our DFT code", "known_error": "In our tests on over 100 crystals, our DFT code's and VASP's mean charges of an element differed by 0.01 e in the median, and by about 0.3 e at most, in perchlorates, where our DFT code's match a calculation with all the electrons."}, "notes": ["Sites are numbered by element in the order of the structure's list, and are given only where an element's atoms differ by 0.05 e or more.", "A Bader charge is not an oxidation state: in a salt it's usually smaller, and in an alloy it also counts how the atoms share the space.", "Our own script averages the atoms' charges, and gives any maximum of the density on a bond between two like atoms of a non-metal or metalloid to those atoms.", "The values leave out spin–orbit coupling.", "The remaining notes are on the crystal's structure and ground state.", "Without spin–orbit coupling, the gap in r²SCAN+rVV10 of a compound of Pb, Bi or Po can be far wider than the real one, as it is in PbTe and Bi₂Te₃.", "With spin–orbit coupling a gap in r²SCAN+rVV10 is usually too narrow, so it needn't be nearer the real one than the gap without."], "caution": "The crystal's structure or ground state is in some doubt; see the notes after the results.", "values": {"mean_charges_e": {"N": -1.28, "H": 0.07, "Bi": 1.28, "C": 0.28, "S": -0.14, "I": -0.48}, "charges_of_unlike_sites_e": {"C1": 0.29, "C2": 0.24, "C3": 0.31}, "mean_basin_volumes_Å3": {"N": 10.8, "H": 6.5, "Bi": 24.2, "C": 8.9, "S": 30.2, "I": 48.3}}, "structure": {"cell": {"a": 23.855, "b": 11.144, "c": 8.033, "beta": 92.84}, "sites": [["N", "8f", 0.1586, 0.0087, 0.2661], ["H", "8f", 0.096, 0.1241, 0.7773], ["H", "8f", 0.1086, 0.0716, 0.5738], ["H", "8f", 0.1581, 0.1673, 0.6802], ["H", "8f", 0.224, 0.0583, 0.4372], ["H", "8f", 0.1995, 0.0927, 0.9527], ["H", "8f", 0.2421, -0.0507, 0.288], ["Bi", "8f", 0.0904, 0.375, 0.187], ["C", "8f", 0.1283, 0.0945, 0.6946], ["C", "8f", 0.1399, 0.1195, 0.2406], ["C", "8f", 0.2091, 0.02, 0.8675], ["S", "8f", 0.0769, 0.1418, 0.1297], ["S", "8f", 0.1764, 0.2438, 0.3164], ["I", "8f", 0.0331, 0.3357, 0.5218], ["I", "8f", 0.1623, 0.4111, 0.8813]], "relaxed_in": "r²SCAN+rVV10", "starting_structure": "a measured one from the Crystallography Open Database"}, "ground_state": {"method": "r²SCAN+rVV10", "program": "our DFT code", "energy_above_hull_meV_per_atom": 146, "magnetic_order": "none"}, "notes_on_the_results": {"notes": ["The basins leave out 3% of the cell, where the density is under 0.001 electrons per bohr³.", "The remaining notes are on the crystal's structure and ground state.", "The ground state's band edges weren't searched for again with spin–orbit coupling, so its gap with that may be too wide."]}, "run_times": {"this_property": ["Our DFT code, r²SCAN+rVV10 single point with Bader charges (60 atoms, 48 k-points): 48 s on 16 vCPUs (AMD EPYC)."]}}